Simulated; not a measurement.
{"formula": "NaCaPO4", "space_group": "Cmcm", "property": "Bader charges", "method": {"name": "r²SCAN, with Bader's analysis of the density", "program": "our DFT code", "known_error": "In our tests on over 100 crystals, our DFT code's and VASP's mean charges of an element differed by 0.01 e in the median, and by about 0.3 e at most, in perchlorates, where our DFT code's match a calculation with all the electrons."}, "notes": ["A Bader charge is not an oxidation state: in a salt it's usually smaller, and in an alloy it also counts how the atoms share the space.", "Our own script averages the atoms' charges, and gives any maximum of the density on a bond between two like atoms of a non-metal or metalloid to those atoms.", "The remaining notes are on the crystal's structure and ground state.", "The gap in r²SCAN is typically 20 to 30% too narrow, by our tests."], "values": {"mean_charges_e": {"Na": 0.89, "Ca": 1.65, "P": 3.86, "O": -1.6}, "mean_basin_volumes_Å3": {"Na": 8.5, "Ca": 11.8, "P": 2.8, "O": 16.2}}, "structure": {"cell": {"a": 5.583, "b": 8.907, "c": 7.068}, "sites": [["Na", "4c", 0, 0.3157, 0.25], ["Ca", "4a", 0, 0, 0], ["P", "4c", 0, 0.6511, 0.25], ["O", "8f", 0, 0.2515, 0.5722], ["O", "8g", 0.2257, 0.5473, 0.25]], "relaxed_in": "r²SCAN", "starting_structure": "a calculated one from the Open Quantum Materials Database"}, "ground_state": {"method": "r²SCAN", "program": "our DFT code", "energy_above_hull_meV_per_atom": 11, "magnetic_order": "none"}, "notes_on_the_results": {"notes": ["The remaining notes are on the crystal's structure and ground state.", "The crystal lies 11 meV per atom above another structure of this formula, one from the Materials Project in space group Pna2_1."]}, "run_times": {"this_property": ["Our DFT code, r²SCAN single point with Bader charges (14 atoms, 240 k-points): 26 s on 4 vCPUs (Intel Xeon)."]}}